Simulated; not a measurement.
{"formula": "Rb2LiBS3", "space_group": "C2", "property": "relaxed structure and formation energy", "method": {"name": "r²SCAN+rVV10", "program": "dft"}, "notes": ["A learned potential took the relaxation's first steps, and DFT finished it. No distortion of lower symmetry was looked for, except any that an order of spins or orbitals brings, so the crystal may be unstable against one.", "The hull is built from a list of measured and predicted phases of these elements, in the same method. Most of those were relaxed by a learned potential and then loosely by DFT, which in a few left the potential's cell as it was.", "A label such as Rb1 counts that element's sites, in the structure's order.", "Our list of phases has no other structure of this formula, so none was compared.", "The gap in r²SCAN+rVV10 is typically 20 to 30% too narrow, by our tests."], "structure": {"cell": {"a": 10.69, "b": 7.491, "c": 9.067, "beta": 105.86}, "sites": [["Rb", "2a", 0, 0, 0], ["Rb", "2b", 0, 0.2115, 0.5], ["Rb", "4c", 0.1615, 0.7143, 0.691], ["Li", "4c", 0.1291, 0.4501, 0.9804], ["B", "4c", 0.161, 0.6787, 0.2281], ["S", "4c", 0.071, 0.468, 0.2257], ["S", "4c", 0.15, 0.8643, 0.3512], ["S", "4c", 0.2381, 0.1941, 0.907]], "relaxed_in": "r²SCAN+rVV10", "before_relaxation": {"source": "a guess, made by putting other elements into another crystal's structure, and relaxing or resizing it with learned potentials", "space_group": "C2", "cell": {"a": 10.637, "b": 7.679, "c": 9.175, "beta": 104.99}, "sites": [["Rb", "2a", 0, 0, 0], ["Rb", "2b", 0, 0.2254, 0.5], ["Rb", "4c", 0.1637, 0.7185, 0.6884], ["Li", "4c", 0.1305, 0.4557, 0.98], ["B", "4c", 0.1602, 0.6834, 0.224], ["S", "4c", 0.0709, 0.4767, 0.2244], ["S", "4c", 0.1493, 0.8638, 0.3472], ["S", "4c", 0.2398, 0.2002, 0.9123]]}}, "values": {"formation_energy_eV_per_atom": -1.237, "energy_above_hull_meV_per_atom": 0, "cohesive_energy_eV_per_atom": 3.92, "band_gap_eV": 3.36, "gap_is_direct": false, "least_direct_gap_eV": 3.41, "density_g_per_cm3": 2.71, "volume_Å3_per_atom": 24.94, "magnetic_order": "none", "dimensions_of_bonding": 3, "is_polar": true, "nearest_neighbours_Å": {"B–S": 1.81, "Li–S": 2.37, "Rb–S": 3.24}, "neighbours": {"Rb1": "8 S (6 at 3.24 to 3.54 and 2 at 4.03 Å) and 4 Li (2 at 3.67 and 2 at 3.94 Å) [2 more S at 4.45 Å]", "Rb2": "8 S at 3.39 to 3.87 Å", "Rb3": "6 S at 3.25 to 3.51 Å and 1 Li at 3.38 Å [1 more S at 4.07 Å]", "Li": "4 S (1 at 2.37, 2 at 2.43 and 1 at 2.47 Å) [LiS₄, with angles of 81 to 126°]", "B": "3 S (1 at 1.81, 1 at 1.84 and 1 at 1.85 Å)", "S1": "1 B at 1.85 Å, 2 Li at 2.43 and 2.47 Å and 4 Rb (2 at 3.34, 1 at 3.39 and 1 at 4.03 Å)", "S2": "1 B at 1.81 Å and 6 Rb at 3.25 to 3.79 Å", "S3": "1 B at 1.84 Å, 2 Li at 2.37 and 2.43 Å and 4 Rb at 3.24 to 3.87 Å"}, "shortest_distances_of_other_pairs_Å": {"Li–Li": 2.88, "Rb–B": 3.33}, "lowest_mixture_of_other_formulas": [{"formula": "Rb3BS3", "space_group": "P2_1/c", "share_of_atoms": 0.5, "formation_energy_eV_per_atom": -1.233, "structure_is_from": "the Materials Project"}, {"formula": "RbBS2", "space_group": "R-3c", "share_of_atoms": 0.286, "formation_energy_eV_per_atom": -1.018, "structure_is_from": "the Materials Project"}, {"formula": "Li2S", "space_group": "Fm-3m", "share_of_atoms": 0.214, "formation_energy_eV_per_atom": -1.511, "structure_is_from": "the Materials Project"}], "energy_above_that_mixture_meV_per_atom": -5}, "notes_on_the_results": {"notes": ["Through its 4 S, Li shares edges with 1 Li and 1 B, and corners with 2 Li (Li–S–Li 140°) and 2 B. Through its 3 S, B shares an edge with 1 Li, and corners with 2 Li. That count leaves out Rb.", "The formation energy is relative to bcc Rb, bcc Li, α-rhombohedral B and orthorhombic S₈.", "The relaxed crystal is itself among the listed phases, one built by analogy with a form of K₂LiBS₃.", "No moments survive from a start with parallel spins.", "The band gap is indirect, from the zone-boundary point k = (1, 0, 0) to a point near k = (0.03, 0.64, −0.07). The least direct gap lies at a point near k = (0, 0.67, 0). Here k is in the reciprocal axes of the conventional cell."], "on_the_method": {"known_error": "On compounds with a large volume per atom in our tests, it missed measured formation enthalpies by 0.06 eV per atom and volumes by 1.7% on average. Its competing phases and elements may have used any of our builds. Put on one zero, their energies agreed within 0.13 meV per atom in nine of ten, but about one magnetic run in fifty ended in another state."}}, "run_times": {"relaxation_and_ground_state": ["The learned potential PET-MAD, first guess at the structure, which DFT may not use (14 atoms): 15 s on 4 vCPUs (Intel Xeon).", "r²SCAN+rVV10 single point (14 atoms, 30 k-points, spin-polarised): 23 s on 4 vCPUs (AMD EPYC).", "r²SCAN+rVV10 single point (14 atoms, 128 k-points): 8 s on 16 vCPUs (AMD EPYC).", "r²SCAN+rVV10 relaxation (14 atoms, 30 k-points, 6 steps): 12 s on 16 vCPUs (AMD EPYC).", "r²SCAN+rVV10 single point with band energies, 2 runs (14 atoms, 30 k-points): 7 s (bands at 29 k-points) and 12 s (bands at 77 k-points) on 16 vCPUs (AMD EPYC).", "r²SCAN+rVV10 single point with band energies (14 atoms, 30 k-points, bands at 15 k-points): 16 s on 4 vCPUs (Intel Xeon).", "Together these used 14 vCPU-minutes."]}}